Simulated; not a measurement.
{"formula": "NaTa(BO3)2", "space_group": "R-3", "property": "refractive index and optical absorption", "method": {"name": "r²SCAN by independent particles, moved to HSE06's gap, without excitons, local fields, phonons or spin–orbit coupling", "program": "dft", "known_error": "In our tests on 54 crystals with direct gaps over 1.2 eV, it missed the refractive index measured below the gap by 3% on average, while Abbe numbers were about a quarter too high, and absorption near the edge was often only half the measured."}, "notes": ["The onsets share the error of HSE06's gap. In our tests on 35 oxides of early transition metals to which it gave over 4 eV, HSE06's gap was always wider than the measured one, mostly an edge of absorption, by 1.0 eV on average.", "Coordinates of k are in the reciprocal axes of the conventional cell.", "The remaining notes are on the crystal's structure and ground state.", "In a wide-gap oxide of Ti, V, Nb, Ta, Mo or W, the gap in r²SCAN is typically 0 to 15% below the measured edge of absorption, by our tests."], "values": {"refractive_index_at_long_wavelengths": 1.8, "electronic_permittivity": 3.24, "refractive_index_at_589_nm": 1.83, "refractive_index_at_589_nm_by_polarisation": {"across c": 1.87, "along c": 1.75}, "birefringence_at_long_wavelengths": 0.114, "birefringence_at_589_nm": 0.121, "abbe_number": 39, "onset_of_direct_absorption_at_1_per_μm_eV": 6.03, "onset_above_band_gap_eV": 0.34, "onset_of_direct_absorption_at_10_per_μm_eV": 6.06, "direct_absorption_at_589_nm_per_μm": 0, "efficiency_of_an_ideal_solar_cell_0.5_μm_thick_by_direct_absorption_percent": 0.0}, "structure": {"cell": {"a": 4.904, "c": 15.744}, "sites": [["Na", "3a", 0, 0, 0], ["Ta", "3b", 0, 0, 0.5], ["B", "6c", 0, 0, 0.2399], ["O", "18f", 0.0295, 0.4198, 0.9065]], "relaxed_in": "r²SCAN", "starting_structure": "a calculated one from the Alexandria database"}, "ground_state": {"method": "r²SCAN", "program": "dft", "energy_above_hull_meV_per_atom": 20, "magnetic_order": "none"}, "notes_on_the_results": {"notes": ["Every transition is moved up by 1.20 eV, which makes the least direct gap 6.03 eV, as in HSE06. The band gap in HSE06 is 5.69 eV, and without phonons nothing is absorbed between the two.", "The transition across r²SCAN's least direct gap, at the zone-boundary point k = (0, 0.5, 1), is weak: its Kane energy 2|p|²/m is 0.85 eV, as a mean over polarisations (1.2 across c and 0.11 along c). The first transition at that point whose mean Kane energy is 1 eV or more lies 1.34 eV higher. But absorption is strong just above that gap, so the transition across the least direct gap doesn't describe the edge.", "The polarisations' onsets lie close together: their spread, from where one reaches 1 per μm to where all do, is 0.01 eV.", "Up to 13 eV, the mean ε₂, smoothed by 0.1 eV, has peaks of 5.0 at 6.6 eV, 5.2 at 7.0 eV, 2.9 at 9.8 eV and 3.7 at 10.7 eV."]}, "run_times": {"this_property": ["HSE06 single point with band energies (10 atoms, 4×4×4 k-mesh, bands at 1 k-point): 6 s on 16 vCPUs (AMD EPYC).", "r²SCAN single point with independent-particle optics (10 atoms, 196 k-points, 64 bands, k·p interpolation between the k-points): 37 s on 4 vCPUs (Intel Xeon).", "r²SCAN single point with independent-particle optics (10 atoms, 196 k-points, 1 k-point for the optics, 23 empty bands): 14 s on 4 vCPUs (Intel Xeon).", "Together these used 5.0 vCPU-minutes."]}}